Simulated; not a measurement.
{"formula": "YFeO3", "space_group": "Pnma", "property": "electronic permittivity and Born charges", "method": {"name": "HSE06 perturbation theory, with the ions held, on the structure from r²SCAN+U (U = 2.5 eV on Fe), in its magnetic order", "program": "dft", "known_error": "In our tests of HSE06 on 15 magnetic insulators, beside four in which it gave no value or didn't finish, the electronic permittivity was typically 6% from the measured one, and no crystal's mean error was much over 10%, except in two compounds of Eu, whose values were 20 and 51% too high."}, "notes": ["The indices and the reflectance, at normal incidence, hold well below the gap and above the vibrations, and the polarisability is by Clausius and Mossotti's relation. A single permittivity is a mean over directions, and the single index and the reflectance follow from the mean electronic permittivity. The principal indices are listed lowest first, and the birefringence is their spread.", "Tensors have x along a and y in the plane of a and b, and a Born tensor is that of the atom at its site's listed position, with a row for each direction of the field. An element's sites are numbered in the structure's order.", "The structure's stability wasn't tested in HSE06.", "The remaining notes are on the crystal's structure and ground state.", "In our tests on oxides, the gap in r²SCAN with a U missed measured ones by 0.5 eV on average, and was about as often too wide as too narrow.", "r²SCAN+U can choose the wrong magnetic order, or give one to a crystal that really has none."], "values": {"electronic_permittivity": 4.96, "refractive_index": 2.23, "principal_refractive_indices": [2.2, 2.227, 2.251], "birefringence": 0.051, "reflectance_below_the_gap": 0.144, "electronic_polarisability_Å3_per_formula_unit": 7.67, "electronic_permittivity_tensor": [[5.07, 0, 0], [0, 4.84, 0], [0, 0, 4.96]], "born_charges_e": [{"site": "Y", "mean": 3.81, "tensor": [[3.9, 0, 0.17], [0, 3.6, 0], [0.23, 0, 3.92]]}, {"site": "Fe", "mean": 4.0, "tensor": [[4.1, -0.11, -0.06], [-0.14, 3.95, -0.15], [0.25, 0.27, 3.94]]}, {"site": "O1", "mean": -2.61, "tensor": [[-2.11, 0, -0.4], [0, -3.22, 0], [-0.27, 0, -2.5]]}, {"site": "O2", "mean": -2.6, "tensor": [[-2.95, 0.16, 0.5], [0.17, -2.16, -0.03], [0.5, -0.06, -2.68]]}]}, "measured": ["Measured: size of the birefringence 0.034 (single crystal, n_a - n_b, light along c, wavelengths 1100-1800 nm; later compensator data somewhat smaller, polarization rotation spectrum)."], "structure": {"cell": {"a": 5.602, "b": 7.628, "c": 5.286}, "sites": [["Y", "4c", 0.0687, 0.25, 0.4811], ["Fe", "4a", 0, 0, 0], ["O", "4c", 0.459, 0.25, 0.6128], ["O", "8d", 0.1958, 0.558, 0.6929]], "relaxed_in": "r²SCAN+U (U = 2.5 eV on Fe)", "starting_structure": "a measured one from the Crystallography Open Database"}, "ground_state": {"method": "r²SCAN+U", "program": "dft", "energy_above_hull_meV_per_atom": 0, "magnetic_order": "antiferromagnetic"}, "run_times": {"this_property": ["HSE06 single point (20 atoms, 24 k-points, spin-polarised): 34 s on 16 vCPUs (AMD EPYC).", "HSE06 DFPT permittivity and Born charges with their ground state (20 atoms, 24 k-points, spin-polarised): 10 min on 32 vCPUs (AMD EPYC).", "Together these used 5.7 vCPU-hours."]}}